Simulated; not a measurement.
{"molecule": "HfCl(OMe)3", "what": "The cross section and rate for the ionisation of chlorotrimethoxohafnium by electrons, with its polarisability, in the gas", "formula": "C3H9ClHfO3", "ligands": {"OMe": "methoxo"}, "about": "Each species is calculated as one molecule in vacuum, in its lowest form found. Molecules are chosen to fill series, and some have never been made.", "series": ["The ions of MCl(OMe)3, in the gas", "The ions of Hf(OMe)3X, in the gas", "The ions of HfClX3, in the gas", "The ions of HfCl₄₋ₙ(OMe)ₙ, in the gas", "The ions of HfCl(OMe)ₙ, in the gas"], "method": {"structure": "The lowest form found of the neutral, a singlet, from starts that the learned potential OrbMol-v2 proposed. It was relaxed in ωB97X-D3(BJ), in PySCF.", "cross_section": "The binary-encounter-Bethe (BEB) model of Kim and Rudd (Phys. Rev. A 50, 3954), a formula with no fitted constant, on the binding and kinetic energies of Hartree–Fock orbitals from PySCF 2.15.1. Those are in def2-TZVP. The level with the largest share (98%) of the orbital that ωB97X-D3(BJ)'s ion lacks is moved to ωB97M-V's vertical ionisation energy, as is any that lies above that, and the others keep Hartree–Fock's energies, which are often too deep. The rates depend strongly on those levels, so they're rougher than the peak. It's the total over all the ions that a collision gives, but leaves out excitation followed by autoionisation. Orbitals of like energies are listed together. Atoms beyond Ne have that basis uncontracted, and SBKJC core potentials, after Huo and Kim (Chem. Phys. Lett. 319, 576). Ionisation from those cores is left out.", "on_G₀W₀'s_levels": "The same sum, on ωB97X-D3(BJ)'s orbitals in that basis, with their binding energies from PySCF's G₀W₀ (density-fitted, by analytic continuation), and with no level moved. Each estimates a band of the photoelectron spectrum, without spin–orbit coupling, though beyond about 20 eV a real band often breaks up into satellites. Levels that DFT puts deeper than 40 eV only keep DFT's energies, and are marked so. A level's make-up is Löwdin's, in the free atoms' orbitals.", "dipole_and_polarisability": "ωB97M-V without its VV10 term, in PySCF, with all electrons in x2c-TZVPPall and diffuse functions. The polarisability is the electronic part alone, from the dipole in small static fields."}, "checks_against_measurements": ["On 1 measured peak cross section of a transition metal's compound, BEB on Hartree–Fock's levels is off by 0.30 Å² (2.0%), but that is too few to judge. BEB on G₀W₀'s levels is off by 9.7%.", "The rates, and the cross sections away from the peak, aren't checked.", "On 23 measured first photoelectron bands of transition metals' compounds (mostly closed shells), G₀W₀ is off by a mean of 0.25 eV (2.6%) and at most 0.7 eV, which passes the limit of 5% that was set beforehand. Their deeper levels aren't checked.", "On 16 measured polarisabilities (of hydrides, halides, three metallocenes and OsO4), ωB97M-V is off by a mean of 0.31 Å³ (3.6%), which passes the limit of 6% that was set beforehand, as do its trends. It had no case like this one, so this counts as unchecked."], "vertical_ionisation_energy_eV": {"ωB97M-V": 10.17, "PBE0-D3(BJ)": 9.57, "r²SCAN-D4": 9.14, "B2GP-PLYP-D3(BJ)": 9.94}, "Hartree–Fock_orbitals_[binding_eV,kinetic_eV,electrons]": [[11.7, 36.5, 4], [11.9, 54.1, 2, "moved to the ionisation energy"], [12.3, 46.8, 2], [12.4, 40.5, 4], [12.9, 42.5, 4], [13.3, 26.5, 2], [16.9, 34.8, 4], [16.9, 39.3, 8], [17.2, 44.6, 4], [17.4, 49.9, 2], [24.8, 43.9, 6], [28.3, 15.5, 2], [35.7, 71.1, 6], [45.8, 43.3, 6], [82.1, 33.1, 2], [307.0, 436.1, 6], [559.0, 794.4, 6]], "BEB_cross_section_Å²": {"12 eV": 0.211, "15 eV": 1.92, "20 eV": 5.71, "30 eV": 11.9, "50 eV": 17.5, "70 eV": 19.1, "100 eV": 19.1, "200 eV": 15.7, "500 eV": 9.47, "1000 eV": 5.8}, "its_peak": {"eV": 83, "Å²": 19.3}, "BEB_rate_coefficient_for_Maxwellian_electrons_m³_per_s": {"kT = 2 eV": {"value": 2.6e-16, "with_the_methods'_highest_and_lowest_ionisation_energies": [2.6e-16, 3.4e-16]}, "kT = 3 eV": {"value": 2.6e-15, "with_the_methods'_highest_and_lowest_ionisation_energies": [2.6e-15, 3e-15]}, "kT = 5 eV": {"value": 2e-14, "with_the_methods'_highest_and_lowest_ionisation_energies": [2e-14, 2.1e-14]}, "kT = 10 eV": {"value": 1.2e-13, "with_the_methods'_highest_and_lowest_ionisation_energies": [1.2e-13, 1.2e-13]}}, "on_G₀W₀'s_levels": {"G₀W₀_levels_[binding_eV,kinetic_eV,electrons,make-up]": [[10.5, 58.0, 2, "76% O 2p"], [10.6, 47.2, 4, "52% O 2p, 30% Cl 3p"], [11.1, 49.8, 2, "62% O 2p"], [11.3, 39.3, 4, "38% O 2p, 37% Cl 3p"], [11.7, 38.6, 4, "34% O 2p, 26% Cl 3p"], [12.3, 26.3, 2, "79% Cl 3p"], [15.5, 32.8, 2, "50% C 2p, 25% H 1s"], [15.5, 35.9, 10, "45% C 2p, 28% O 2p"], [15.8, 49.4, 6, "49% O 2p, 26% C 2p"], [22.1, 46.0, 6, "36% C 2s, 31% H 1s"], [23.6, 15.5, 2, "90% Cl 3s"], [30.3, 71.4, 6, "63% O 2s"], [41.4, 43.0, 6, "95% Hf 5p", "DFT's"], [73.4, 33.6, 2, "97% Hf 5s", "DFT's"], [280.9, 435.6, 6, "99% C 1s", "DFT's"], [522.8, 793.8, 6, "100% O 1s", "DFT's"]], "BEB_cross_section_Å²": {"12 eV": 0.622, "15 eV": 2.93, "20 eV": 7.71, "30 eV": 14.6, "50 eV": 20.6, "70 eV": 22.2, "100 eV": 21.9, "200 eV": 17.8, "500 eV": 10.6, "1000 eV": 6.47}, "its_peak": {"eV": 79, "Å²": 22.3}, "BEB_rate_coefficient_for_Maxwellian_electrons_m³_per_s": {"kT = 2 eV": 4.4e-16, "kT = 3 eV": 3.9e-15, "kT = 5 eV": 2.7e-14, "kT = 10 eV": 1.5e-13}, "agreement": "Its first level, at 10.47 eV, is 3% above ωB97M-V's vertical ionisation energy. Its peak is 15% above that on Hartree–Fock's levels, and its rate at kT = 3 eV is 50% above theirs."}, "in_ωB97M-V": {"dipole_moment_D": 3.49, "mean_polarisability_Å³": 16.0}, "atoms_in_ωB97X-D3(BJ)_Å": "Hf 0.000 0.000 0.000; Cl -2.017 1.271 -0.058; C 2.551 1.805 -1.089; O 1.444 1.085 -0.633; H 2.248 2.822 -1.393; H 3.010 1.304 -1.959; H 3.313 1.892 -0.295; C -0.248 -2.674 -1.933; O -0.196 -1.536 -1.125; H -0.110 -3.587 -1.329; H -1.225 -2.738 -2.442; H 0.543 -2.642 -2.702; C 0.672 -0.986 3.087; O 0.342 -0.550 1.801; H -0.079 -0.633 3.815; H 1.659 -0.597 3.389; H 0.704 -2.088 3.128", "run_times": ["ωB97X-D3(BJ) relaxations of a neutral species, with its vibrations, and its single points in four functionals and with spin–orbit coupling, and its ions at that structure, its Hartree–Fock orbitals and its dipole in small fields, in PySCF (17 atoms): 1,068 s on 8 vCPUs (Intel Xeon).", "ωB97X-D3(BJ) single points of a neutral and its cation, with the neutral's Hartree–Fock orbitals and G0W0 levels, in PySCF (17 atoms): 204 s on 8 vCPUs (AMD EPYC)."]}